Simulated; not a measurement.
{"material": "Fdd2 Sr₃P₄(010) on Pnma GeSe(100)", "family": "junctions of semiconductors and insulators", "design": {"substrate": "GeSe", "film": "Sr3P4", "fit": 1}, "method": "One abrupt interface between two stoichiometric slabs in vacuum, at 0 K, with the film strained to the substrate. Indices are on the axes of each space group's standard setting. Each crystal was relaxed beforehand in r²SCAN+rVV10 in VASP. The learned potential PET-MAD ranked its faces and endings, and with D3 chose the arrangement, and but for magnetic metals and some other magnets set the film's thinning and inner displacements and each slab's far face, which DFT holds as they are. r²SCAN+rVV10 in our DFT code (PAW, 480 eV, dipole correction) relaxed up to 6 Å on each side of the interface, and the same atoms of each slab alone, for up to three pairs of endings. The values are those of the pair with the highest work of separation less the cost of its two cuts, which is the potential's less what the bare slabs gain in DFT. Band edges are those of the unstrained bulk crystals in HSE06, plus any spin–orbit shift from r²SCAN in VASP, lined up by the atoms' potentials in each slab's middle, and followed to the interface along any field there.", "check_against_measurements": {"summary": "The valence offsets were compared with published measurements on 103 pairs, whatever face was measured, and the conduction offsets on 40, many of them derived from measured gaps. They were 0.91 and 0.93 eV off (root mean square). Half of the valence offsets were within 0.38 eV, but 19 missed by over 1 eV, and the worst by 3.9 eV. Sorted afterwards, those with a face that is said to be made neutral by a partly filled plane, or with a warning of a field, did no better than predicting no change, and those with a gap of over 6 eV were about 1.2 eV off. The work and the dipole are unchecked. About a fifth of the library was added after this comparison: most of its magnets, ordered alloys and semimetals, every crystal of over 24 atoms, and those with Pr, Nd or a noble gas.", "properties": {"valence offset": {"bar": "missed, with a mean error in a change of 0.92 eV, against a bar of 0.35 and 1.76 for predicting no change", "least_change_taken_as_resolved": "0.95 eV"}, "conduction offset": {"bar": "missed, with a mean error in a change of 0.70 eV, against a bar of 0.35 and 1.42 for predicting no change", "least_change_taken_as_resolved": "0.95 eV"}}}, "known_limit": "Our DFT code often warns that a k-mesh, which is shifted off Γ, lacks the crystal's symmetry. For 107 bulk crystals with that warning, the HSE06 gaps were within 0.1 eV of VASP's. Its effect on the slabs is untested.", "warnings": ["Nothing tests how far the two crystals would react in time, or whether this interface could be grown. Other faces, endings or oxygen contents can give very different values."], "caution": "Some of these results are doubtful; see the notes after them.", "substrate": {"formula": "GeSe", "space_group": "Pnma", "lattice_lengths_A": [10.904, 3.785, 4.571], "face": "(100)", "cells_in_the_ending": 1, "outer_planes_before_relaxing": "GeSe, GeSe at 2.6 Å", "on_the_relaxed_bare_face": "each element's outermost atom lies at a depth of 0.0 Å for Ge and 0.2 Å for Se", "hse06_gap_eV": 1.33, "r2scan_rvv10_gap_without_spin_orbit_coupling_eV": 1.04, "spin_orbit_coupling_included": true, "bare_ionisation_energy_eV": 4.97, "bare_electron_affinity_eV": 3.64}, "film": {"formula": "Sr3P4", "space_group": "Fdd2", "lattice_lengths_A": [14.271, 17.356, 5.837], "face": "(010)", "cells_in_the_ending": 1, "outer_planes_before_relaxing": "SrP, SrP₂ at 1.4 Å, SrP at 2.8 Å", "on_the_relaxed_bare_face": "each element's outermost atom lies at a depth of 0.0 Å for P and 0.0 Å for Sr", "note": "The lattice lengths are the unstrained crystal's, and the bare levels the strained film's.", "hse06_gap_eV": 1.5, "r2scan_rvv10_gap_without_spin_orbit_coupling_eV": 1.08, "spin_orbit_coupling_included": true, "bare_ionisation_energy_eV": 3.93, "bare_electron_affinity_eV": 2.43}, "fit": "2 cells of Sr₃P₄(010) on 5 of GeSe(100), with [001] along [011], in 86.5 Å² and 184 atoms; the film is strained by +2.7% and +1.2% in the plane and −1.3% along its normal", "values": {"valence_offset_eV": -0.25, "conduction_offset_eV": -0.08, "work_of_separation_J_per_m2": 0.64, "shortest_distance_across_A": 2.49, "interface_dipole_eV": -1.29, "alignment": "between types I and II, as the two conduction edges are nearly level"}, "standard_errors": {}, "definitions": {"valence_offset_eV": "The film's valence edge less the substrate's.", "conduction_offset_eV": "The film's conduction edge less the substrate's.", "work_of_separation_J_per_m2": "The energy to part the interface into two relaxed slabs, with the film still strained.", "shortest_distance_across_A": "The shortest distance between an atom of the substrate and one of the film.", "interface_dipole_eV": "How far joining raises the film's levels against the substrate's, from where a common vacuum level puts them."}, "search": ["the learned potential PET-MAD, with D3's dispersion, relaxed 32 placings, and has a work of separation of 0.64 J/m² for this one", "GeSe ends, before relaxing and in one cell of its face, in GeSe, GeSe at 2.6 Å", "Sr₃P₄ ends, before relaxing and in one cell of its face, in SrP, SrP₂ at 1.4 Å, SrP at 2.8 Å"], "other_endings": [], "bonding": "shortest distance across 2.49 Å (P–Ge, the film's atom first); contacts within 1.17 times their covalent radii and 0.7 Å of both atoms' shortest: P–Ge 2.3 per nm² at 2.49 Å, Sr–Se 2.3 per nm² at 3.02–3.20 Å, Sr–Ge 1.2 per nm² at 3.25 Å", "structure": {"cell_A": [[3.785, 4.571, 0.0], [-11.356, 9.142, 0.0], [0.0, 0.0, 64.8]], "symbols": "Ge Se Se Ge Ge Se Se Ge Ge Se Se Ge Ge Se Se Ge Ge Se Se Ge Ge Se Se Ge Ge Se Se Ge Ge Se Se Ge Ge Se Se Ge Ge Se Se Ge Ge Se Se Ge Ge Se Se Ge Ge Se Se Ge Ge Se Se Ge Ge Se Se Ge Ge Se Se Ge Ge Se Se Ge Ge Se Se Ge Ge Se Se Ge Ge Se Se Ge Ge Se Se Ge Ge Se Se Ge Ge Se Se Ge Ge Se Se Ge Ge Se Se Ge Sr P P Sr P P Sr Sr P P Sr P P Sr Sr P P Sr P P Sr Sr P P Sr P P Sr Sr P P Sr P P Sr Sr P P Sr P P Sr Sr P P Sr P P Sr Sr P P Sr P P Sr Sr P P Sr P P Sr Sr P P Sr P P Sr Sr P P Sr P P Sr Sr P P Sr P P Sr", "substrate_atoms": 100, "positions_from_the_learned_potential_A": [[-8.52, 7.39, 6.72], [-10.41, 9.11, 6.93], [-4.73, 11.4, 9.19], [-6.63, 9.69, 9.41], [-8.52, 8.61, 12.24], [-6.62, 11.48, 12.5], [-4.73, 9.19, 14.73], [-6.62, 10.9, 15.0], [-8.52, 7.39, 17.69], [-10.41, 9.09, 17.96], [-4.73, 11.38, 20.18], [-6.62, 9.67, 20.45], [-8.52, 8.61, 23.14], [-6.62, 11.48, 23.41], [-4.73, 9.19, 25.64], [-6.62, 10.9, 25.9], [-8.5, 7.46, 28.58], [-10.33, 9.26, 28.92], [-4.83, 11.29, 31.21], [-6.9, 10.06, 31.86], [-0.95, 7.39, 6.72], [-2.84, 9.11, 6.93], [-0.95, 6.83, 9.19], [-2.84, 5.12, 9.41], [-4.73, 4.04, 12.24], [-2.84, 6.91, 12.5], [-0.95, 4.62, 14.73], [-2.84, 6.33, 15.0], [-0.95, 7.39, 17.69], [-2.84, 9.09, 17.96], [-0.95, 6.81, 20.18], [-2.84, 5.1, 20.45], [-4.73, 4.04, 23.14], [-2.84, 6.91, 23.41], [-0.95, 4.62, 25.64], [-2.84, 6.33, 25.9], [-0.89, 7.55, 28.58], [-2.97, 9.02, 29.03], [-0.75, 7.14, 31.17], [-3.23, 4.67, 31.72], [-4.74, 7.39, 6.72], [-6.63, 9.11, 6.93], [-4.73, 6.83, 9.19], [-2.84, 9.69, 9.41], [-4.73, 8.61, 12.24], [-6.62, 6.91, 12.5], [-4.73, 4.62, 14.73], [-6.62, 6.33, 15.0], [-4.73, 7.39, 17.69], [-6.62, 9.09, 17.96], [-4.73, 6.81, 20.18], [-2.84, 9.67, 20.45], [-4.73, 8.61, 23.14], [-6.62, 6.91, 23.41], [-4.73, 4.62, 25.64], [-6.62, 6.33, 25.9], [-4.85, 7.25, 28.86], [-6.66, 8.99, 29.02], [-4.9, 6.57, 31.43], [-3.01, 9.49, 31.49], [-8.52, 11.96, 6.72], [0.94, 4.54, 6.93], [-8.52, 11.4, 9.19], [-10.41, 9.69, 9.41], [2.84, 4.04, 12.24], [0.95, 2.34, 12.5], [-8.52, 9.19, 14.73], [0.95, 1.75, 15.0], [-8.52, 11.96, 17.69], [0.95, 4.52, 17.96], [-8.52, 11.38, 20.18], [-10.41, 9.67, 20.45], [2.84, 4.04, 23.14], [0.95, 2.34, 23.41], [-8.52, 9.19, 25.64], [0.95, 1.75, 25.9], [-8.46, 12.16, 28.6], [1.0, 4.75, 28.9], [-8.58, 11.74, 31.11], [-10.26, 9.85, 31.36], [-0.95, 2.82, 6.72], [-2.84, 4.54, 6.93], [-0.95, 2.26, 9.19], [0.94, 5.12, 9.41], [-0.95, 4.04, 12.24], [-2.84, 2.34, 12.5], [2.84, 4.62, 14.73], [0.95, 6.33, 15.0], [-0.95, 2.82, 17.69], [-2.84, 4.52, 17.96], [-0.95, 2.23, 20.18], [0.95, 5.1, 20.45], [-0.95, 4.04, 23.14], [-2.84, 2.34, 23.41], [2.84, 4.62, 25.64], [0.95, 6.33, 25.9], [-0.94, 3.04, 28.66], [-2.79, 4.66, 28.85], [-0.81, 2.35, 31.3], [1.08, 5.29, 31.33], [0.89, 2.12, 58.01], [1.95, 5.09, 58.08], [-1.94, 2.33, 56.81], [-0.76, 5.28, 56.61], [-3.72, 3.76, 56.91], [-1.64, 7.94, 55.46], [-4.57, 6.41, 55.37], [-2.74, 2.98, 53.88], [0.26, 4.48, 53.81], [2.02, 4.91, 52.5], [1.06, 1.89, 52.48], [-3.76, 5.76, 52.45], [-3.78, 3.94, 51.15], [-0.93, 5.34, 51.11], [2.85, 4.19, 49.57], [-0.0, 2.79, 49.53], [0.02, 4.6, 48.23], [-2.73, 3.03, 48.2], [-1.76, 6.04, 48.18], [-3.52, 5.62, 46.87], [-2.73, 8.68, 46.82], [-0.84, 5.26, 45.3], [-1.64, 2.2, 45.25], [0.12, 2.62, 43.93], [2.96, 4.18, 43.91], [-1.87, 8.04, 43.88], [-1.89, 6.22, 42.59], [-2.82, 3.05, 42.54], [0.96, 1.91, 41.0], [1.89, 5.08, 40.96], [-1.87, 2.32, 39.66], [-0.84, 5.32, 39.63], [-3.66, 3.76, 39.62], [-1.62, 7.9, 38.3], [-4.63, 6.4, 38.25], [-2.68, 2.97, 36.72], [0.28, 4.52, 36.59], [2.02, 4.92, 35.19], [1.16, 1.89, 35.38], [-3.77, 5.79, 35.37], [-3.81, 4.01, 34.1], [-0.93, 5.41, 33.85], [-2.89, 8.97, 58.01], [-5.62, 7.37, 58.08], [-5.72, 9.19, 56.81], [-8.33, 7.57, 56.61], [-7.51, 10.62, 56.91], [-9.21, 10.22, 55.46], [3.0, 4.13, 55.37], [-6.53, 9.84, 53.88], [-7.32, 6.76, 53.81], [-5.56, 7.19, 52.5], [-2.72, 8.75, 52.48], [-7.55, 12.61, 52.45], [-7.56, 10.8, 51.15], [-8.5, 7.62, 51.11], [-4.72, 6.48, 49.57], [-3.79, 9.65, 49.53], [-7.55, 6.89, 48.23], [-6.51, 9.89, 48.2], [-9.33, 8.33, 48.18], [-7.31, 12.48, 46.87], [1.06, 1.83, 46.82], [-8.41, 7.54, 45.3], [-5.42, 9.05, 45.25], [-3.66, 9.48, 43.93], [-4.62, 6.46, 43.91], [-9.44, 10.33, 43.88], [-9.46, 8.51, 42.59], [-6.61, 9.91, 42.54], [-2.82, 8.76, 41.0], [-5.68, 7.36, 40.96], [-5.65, 9.18, 39.66], [-8.41, 7.6, 39.63], [-7.44, 10.62, 39.62], [-9.19, 10.21, 38.29], [2.93, 4.13, 38.22], [-6.39, 9.82, 36.79], [-7.3, 6.79, 36.69], [-5.58, 7.19, 35.3], [-2.73, 8.74, 35.35], [-7.53, 12.7, 35.34], [-7.39, 10.8, 34.2], [-8.43, 7.87, 33.99]], "relaxed_positions_A": [[-8.52, 7.39, 6.72], [-10.41, 9.11, 6.93], [-4.73, 11.4, 9.19], [-6.63, 9.69, 9.41], [-8.52, 8.61, 12.24], [-6.62, 11.48, 12.5], [-4.73, 9.19, 14.73], [-6.62, 10.9, 15.0], [-8.52, 7.39, 17.69], [-10.41, 9.09, 17.96], [-4.73, 11.38, 20.18], [-6.62, 9.67, 20.45], [-8.52, 8.61, 23.14], [-6.62, 11.48, 23.41], [-4.73, 9.19, 25.64], [-6.62, 10.9, 25.9], [-8.5, 7.44, 28.59], [-10.32, 9.25, 28.93], [-4.82, 11.28, 31.19], [-6.89, 10.04, 31.84], [-0.95, 7.39, 6.72], [-2.84, 9.11, 6.93], [-0.95, 6.83, 9.19], [-2.84, 5.12, 9.41], [-4.73, 4.04, 12.24], [-2.84, 6.91, 12.5], [-0.95, 4.62, 14.73], [-2.84, 6.33, 15.0], [-0.95, 7.39, 17.69], [-2.84, 9.09, 17.96], [-0.95, 6.81, 20.18], [-2.84, 5.1, 20.45], [-4.73, 4.04, 23.14], [-2.84, 6.91, 23.41], [-0.95, 4.62, 25.64], [-2.84, 6.33, 25.9], [-0.88, 7.54, 28.58], [-2.98, 9.0, 29.02], [-0.76, 7.14, 31.16], [-3.24, 4.65, 31.75], [-4.74, 7.39, 6.72], [-6.63, 9.11, 6.93], [-4.73, 6.83, 9.19], [-2.84, 9.69, 9.41], [-4.73, 8.61, 12.24], [-6.62, 6.91, 12.5], [-4.73, 4.62, 14.73], [-6.62, 6.33, 15.0], [-4.73, 7.39, 17.69], [-6.62, 9.09, 17.96], [-4.73, 6.81, 20.18], [-2.84, 9.67, 20.45], [-4.73, 8.61, 23.14], [-6.62, 6.91, 23.41], [-4.73, 4.62, 25.64], [-6.62, 6.33, 25.9], [-4.84, 7.21, 28.84], [-6.64, 8.97, 29.01], [-4.9, 6.55, 31.4], [-3.02, 9.49, 31.49], [-8.52, 11.96, 6.72], [0.94, 4.54, 6.93], [-8.52, 11.4, 9.19], [-10.41, 9.69, 9.41], [2.84, 4.04, 12.24], [0.95, 2.34, 12.5], [-8.52, 9.19, 14.73], [0.95, 1.75, 15.0], [-8.52, 11.96, 17.69], [0.95, 4.52, 17.96], [-8.52, 11.38, 20.18], [-10.41, 9.67, 20.45], [2.84, 4.04, 23.14], [0.95, 2.34, 23.41], [-8.52, 9.19, 25.64], [0.95, 1.75, 25.9], [-8.46, 12.16, 28.58], [1.0, 4.75, 28.88], [-8.56, 11.73, 31.08], [-10.25, 9.87, 31.37], [-0.95, 2.82, 6.72], [-2.84, 4.54, 6.93], [-0.95, 2.26, 9.19], [0.94, 5.12, 9.41], [-0.95, 4.04, 12.24], [-2.84, 2.34, 12.5], [2.84, 4.62, 14.73], [0.95, 6.33, 15.0], [-0.95, 2.82, 17.69], [-2.84, 4.52, 17.96], [-0.95, 2.23, 20.18], [0.95, 5.1, 20.45], [-0.95, 4.04, 23.14], [-2.84, 2.34, 23.41], [2.84, 4.62, 25.64], [0.95, 6.33, 25.9], [-0.94, 3.04, 28.66], [-2.8, 4.66, 28.79], [-0.81, 2.36, 31.29], [1.09, 5.31, 31.33], [0.89, 2.11, 58.0], [1.96, 5.08, 58.06], [-1.94, 2.33, 56.79], [-0.76, 5.28, 56.59], [-3.72, 3.76, 56.9], [-1.64, 7.94, 55.45], [-4.56, 6.41, 55.36], [-2.74, 2.98, 53.87], [0.26, 4.48, 53.79], [2.02, 4.91, 52.48], [1.06, 1.89, 52.46], [-3.76, 5.76, 52.43], [-3.78, 3.94, 51.13], [-0.93, 5.34, 51.09], [2.86, 4.19, 49.55], [-0.0, 2.79, 49.51], [0.03, 4.6, 48.21], [-2.73, 3.03, 48.18], [-1.76, 6.04, 48.17], [-3.52, 5.62, 46.85], [-2.73, 8.68, 46.8], [-0.83, 5.26, 45.28], [-1.64, 2.19, 45.23], [0.12, 2.62, 43.92], [2.96, 4.18, 43.9], [-1.87, 8.04, 43.87], [-1.88, 6.22, 42.57], [-2.82, 3.05, 42.53], [0.96, 1.91, 40.99], [1.89, 5.07, 40.95], [-1.87, 2.32, 39.65], [-0.83, 5.32, 39.62], [-3.65, 3.76, 39.6], [-1.63, 7.91, 38.28], [-4.64, 6.41, 38.23], [-2.7, 2.99, 36.72], [0.27, 4.53, 36.55], [2.04, 4.95, 35.18], [1.16, 1.91, 35.38], [-3.75, 5.8, 35.36], [-3.82, 4.0, 34.09], [-0.93, 5.44, 33.87], [-2.89, 8.97, 58.0], [-5.61, 7.37, 58.06], [-5.72, 9.19, 56.79], [-8.33, 7.56, 56.59], [-7.5, 10.61, 56.9], [-9.21, 10.22, 55.45], [3.01, 4.12, 55.36], [-6.53, 9.84, 53.87], [-7.31, 6.76, 53.79], [-5.55, 7.19, 52.48], [-2.72, 8.75, 52.46], [-7.55, 12.61, 52.43], [-7.56, 10.79, 51.13], [-8.5, 7.62, 51.09], [-4.71, 6.48, 49.55], [-3.79, 9.65, 49.51], [-7.54, 6.89, 48.21], [-6.51, 9.89, 48.18], [-9.33, 8.33, 48.17], [-7.31, 12.48, 46.85], [1.06, 1.83, 46.8], [-8.4, 7.54, 45.28], [-5.42, 9.05, 45.23], [-3.66, 9.48, 43.92], [-4.61, 6.46, 43.9], [-9.44, 10.33, 43.87], [-9.45, 8.51, 42.57], [-6.61, 9.91, 42.53], [-2.82, 8.76, 40.99], [-5.68, 7.36, 40.95], [-5.65, 9.17, 39.65], [-8.4, 7.6, 39.62], [-7.44, 10.61, 39.6], [-9.2, 10.21, 38.28], [2.93, 4.14, 38.21], [-6.41, 9.83, 36.79], [-7.31, 6.82, 36.65], [-5.55, 7.2, 35.27], [-2.73, 8.77, 35.36], [-7.52, 12.7, 35.33], [-7.39, 10.81, 34.16], [-8.46, 7.86, 33.98]], "largest_force_eV_per_A": 0.057}, "notes_on_the_results": {"warnings": ["The calculated cell of GeSe differs in shape from its measured one by over 5%, so the fit and the strains may not be the real crystal's."]}, "run_times": ["structure search with the learned potential PET-MAD and D3 (184 atoms): 310 s on 16 vCPUs (AMD EPYC).", "r²SCAN+rVV10 potentials and edges of a bulk crystal in our DFT code, 2 runs (8 to 14 atoms): 7 to 8 s each on 16 vCPUs (AMD EPYC).", "HSE06 band edges of a bulk crystal in our DFT code, 2 runs (8 to 14 atoms): 10 to 17 s each on 16 vCPUs (AMD EPYC).", "r²SCAN+rVV10 relaxation of a slab in our DFT code, 3 runs (84 to 184 atoms): 155 to 1,170 s each on 16 vCPUs (AMD EPYC).", "r²SCAN+rVV10 single point of a slab in our DFT code, 3 runs (84 to 184 atoms): 63 to 526 s each on 16 vCPUs (AMD EPYC)."]}